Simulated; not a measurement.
{"formula": "MoTe2", "space_group": "P6_3/mmc", "property": "a dopant's or impurity's charge states, levels and formation energy", "of": {"defect": "P on Te's site"}, "series": ["Guests on Te's site in MoTe2 (P6_3/mmc)", "P on Te's site in different crystals"], "results": {"r²SCAN+rVV10": {"method": {"name": "r²SCAN+rVV10 supercell at one k-point, searched from several starting structures in PBEsol, corrected for its size, and set against HSE06's band edges, with the energies of the states that are stable or nearly so from a larger supercell of 114 atoms at four k-points", "program": "VASP 6.6.1 for the supercells and the alignment of the band edges, and our DFT code for the host's permittivities, gap in HSE06 and competing phases, with our own scripts for the search, the relaxations and the size correction", "known_error": "As it's run here, 23 levels of single acceptors were 0.20 eV from measured ones on average, or 48% of their mean depth, and mostly too deep. It gave no value for 1 more, which may be the harder ones. The tests of the method as it's run here weren't blind: the calculation, and our rules for which values count, were refined after results on those cases had been seen, though nothing was fitted to them. With earlier builds and no larger supercell, a blind test missed our pass mark on 15 acceptors, whose depths were 0.20 eV from measured ones on average (75% of the mean depth), and mostly too large. Formation energies were checked only for 8 interstitial 3d metals in Si, and were 0.43 eV (16%) from measured ones on average, and mostly too low.", "formation_energies": "They are VASP's, all raised by 0.02 eV, which is our DFT code's difference from it on single points at a charge of −1, each with its own elements. That is because VASP's PAW files here are lighter."}, "values": {"host_band_gap_in_HSE06_eV": 1.19, "stable_charges": [0, -1], "further_charges_may_be_stable": true, "transition_levels": [{"charges": "0/-1", "above_valence_band_eV": 0.25, "below_conduction_band_eV": 0.94}], "formation_energy_with_fermi_level_at_valence_band_top_eV": {"0": 1.36, "-1": 1.62}, "formation_energy_with_fermi_level_in_mid_gap_eV": 1.02, "growth_for_these_energies": {"favours_the_defect": "most", "chemical_potentials_from_elements_at_0_K_eV": {"P": -0.53, "Te": 0.0}, "in_equilibrium_with": ["elemental Te", "solid MoP from the Materials Project"]}, "unpaired_electrons": {"0": 1, "-1": 0}}, "bader_charges": {"method": "Bader's partition of r²SCAN+rVV10's density in our DFT code, on VASP's structures and spins, in units of e. They are usually much smaller than formal charges.", "by_the_cell's_charge": {"0": {"guest": -0.63, "atom_that_it_replaces": -0.34, "nearest_neighbours": [{"element": "Mo", "count": 3, "mean_charge": 0.74, "in_the_perfect_crystal": 0.68}]}, "−1": {"guest": -0.68, "atom_that_it_replaces": -0.34, "nearest_neighbours": [{"element": "Mo", "count": 3, "mean_charge": 0.73, "in_the_perfect_crystal": 0.68}]}}}, "second_code": {"method": "Our DFT code repeated the stable states in r²SCAN+rVV10 as single points on VASP's structures and spins, with its own PAW files and its own energies of the elements. It then searched each for a lower electronic state, with the spin free and the atoms held. The structures, the band edges, any change in a larger supercell and any hydrogen-like estimate are taken from the first calculation, so those aren't checked.", "levels_above_valence_band": {"(0/−1)": {"VASP_eV": 0.25, "dft_eV": 0.26, "difference_as_percent_of_the_gap": 0.3}}, "formation_energy_from_the_elements_in_mid_gap": {"VASP_eV": 0.47, "dft_eV": 0.49, "difference_as_percent": 4.1}, "search_by_charge": {"0": "It found no state more than 0.05 eV lower.", "−1": "It found no state more than 0.05 eV lower."}}}, "HSE06": {"method": {"name": "HSE06 supercell at one k-point, with the atoms relaxed from where r²SCAN+rVV10 left them after a search in PBEsol, and corrected for its size, with r²SCAN+rVV10's changes of energy in a larger supercell of 114 atoms at four k-points", "program": "Our DFT code, after the semilocal runs in VASP 6.6.1, with our own scripts for the search, the relaxations and the size correction", "known_error": "As it's run here, 22 levels of single acceptors were 0.12 eV from measured ones on average, or 29% of their mean depth. It gave no value for 2 more, which may be the harder ones. The tests of the method as it's run here weren't blind: the calculation, and our rules for which values count, were refined after results on those cases had been seen, though nothing was fitted to them."}, "values": {"host_band_gap_eV": 1.21, "stable_charges": [0, -1], "further_charges_may_be_stable": true, "transition_levels": [{"charges": "0/-1", "above_valence_band_eV": 0.39, "below_conduction_band_eV": 0.81, "doubt": "Its hole may be widely spread, which in so small a cell makes it too deep"}]}}, "DD-RSH-CAM": {"method": {"name": "DD-RSH-CAM supercell at one k-point, with the atoms relaxed from where r²SCAN+rVV10 left them after a search in PBEsol, and corrected for its size, with r²SCAN+rVV10's changes of energy in a larger supercell of 114 atoms at four k-points", "program": "Our DFT code, after the semilocal runs in VASP 6.6.1, with our own scripts for the search, the relaxations and the size correction", "known_error": "As it's run here, 20 levels of single acceptors were 0.53 eV from measured ones on average, or 122% of their mean depth, and mostly too deep. We count that as a miss. It gave no value for 4 more, which may be the harder ones. The tests of the method as it's run here weren't blind: the calculation, and our rules for which values count, were refined after results on those cases had been seen, though nothing was fitted to them."}, "values": {"host_band_gap_eV": 1.14, "stable_charges": [0, -1], "further_charges_may_be_stable": true, "transition_levels": [{"charges": "0/-1", "above_valence_band_eV": 0.4, "below_conduction_band_eV": 0.74, "doubt": "Its hole may be widely spread, which in so small a cell makes it too deep"}]}}}, "formation_energy_from_the_elements_in_mid_gap": {"about": "The guest comes from its element at 0 K, and any atom that it replaces returns to its own, so no compound limits their chemical potentials. The Fermi level is in the middle of HSE06's gap, and each method has its own lowest charge there. The elements have r²SCAN's structures and magnetic orders in each method, but for weak moments and moves worth under 0.05 eV, and any change that r²SCAN found in a larger supercell is added in each. Unless it's noted otherwise, the r²SCAN and rev-vdW-DF2 values are VASP's, shifted by our DFT code's difference from it on single points in r²SCAN. The HSE06 value comes from the same code and supercells as its levels, with no dispersion forces. The rev-vdW-DF2 value comes from single points in VASP on r²SCAN's structures and spins, at each charge within 0.5 eV of the lowest in r²SCAN. HSE06's and rev-vdW-DF2's formation energies haven't been checked against measurements.", "r²SCAN+rVV10": {"program": "VASP, shifted towards our DFT code", "charge": -1, "energy_eV": 0.49}, "HSE06": {"program": "our DFT code", "charge": -1, "energy_eV": 0.41, "by_charge_with_fermi_level_at_valence_band_top_eV": {"0": 0.62, "−1": 1.02}}, "rev-vdW-DF2": {"program": "VASP, shifted towards our DFT code", "charge": -1, "energy_eV": 0.4}, "agreement": {"on_the_sign": "they agree", "spread_eV": 0.09, "spread_as_percent_of_the_mean_size": 21}}, "explaining_quantities": {"about": "These are for the first supercell, and the charges that came out stable, except those whose energy is only an estimate. Each functional relaxes from the last one's structure, and stops once it's predicted to gain under 8 meV more (16 in r²SCAN, after its first step), so distances may be a few hundredths of an Å off its own minimum, or still the last one's. One k-point can split bonds that should be equal, by as much as 6% for a soft centre in a narrow gap, and so a splitting of that size doesn't show a real distortion. A guest's move off its site may be false too. Orbitals are Kohn–Sham ones at the supercell's one k-point, which misses the band edges, and count from that functional's own valence-band top with no correction for the cell's charge, so they aren't transition levels. The nearest atoms needn't all be bonded.", "host_band_edges_on_r²SCAN+rVV10's_structure_with_the_mean_potentials_aligned": {"r²SCAN+rVV10": {"valence_band_top_eV": 0.0, "conduction_band_bottom_eV": 0.86}, "HSE06": {"valence_band_top_eV": -0.25, "conduction_band_bottom_eV": 0.94}}, "host_static_permittivity_in_r²SCAN_principal_values": [8.9, 20.4, 20.4], "r²SCAN+rVV10": {"moments_and_shares": "within VASP's atomic spheres", "nearest_atoms_of_the_replaced_atom_Å": {"Mo": [2.71, 2.72, 2.72]}, "by_charge": {"0": {"no_atom_moved_in_this_functional": true, "nearest_atoms_Å": {"Mo": [2.39, 2.4, 2.4]}, "guest_off_its_site_Å": 0.37, "largest_move_of_a_host_atom_Å": 0.1, "the_cell's_moment_μB": 1, "moment_on_the_guest_μB": 0.12, "highest_filled_orbital": {"eV": 0.05, "percent_on_the_guest": 7}, "lowest_empty_orbital": {"eV": 0.33, "percent_on_the_guest": 12}}, "-1": {"no_atom_moved_in_this_functional": true, "nearest_atoms_Å": {"Mo": [2.44, 2.45, 2.45]}, "guest_off_its_site_Å": 0.31, "largest_move_of_a_host_atom_Å": 0.1, "the_cell's_moment_μB": 0, "highest_filled_orbital": {"eV": 0.24, "percent_on_the_guest": 10}, "lowest_empty_orbital": {"eV": 1.16, "percent_on_the_guest": 0}}}}, "HSE06": {"moments_and_shares": "Hirshfeld's and Voronoi's, in our DFT code", "nearest_atoms_of_the_replaced_atom_Å": {"Mo": [2.71, 2.71]}, "by_charge": {"0": {"no_atom_moved_in_this_functional": true, "nearest_atoms_Å": {"Mo": [2.38, 2.39, 2.39]}, "guest_off_its_site_Å": 0.37, "largest_move_of_a_host_atom_Å": 0.1, "the_cell's_moment_μB": 1, "moment_on_the_guest_μB": 0.25, "highest_filled_orbital": {"eV": 0.0, "percent_on_the_guest": 9}, "lowest_empty_orbital": {"eV": 0.65, "percent_on_the_guest": 21}}, "-1": {"no_atom_moved_in_this_functional": true, "nearest_atoms_Å": {"Mo": [2.43, 2.43, 2.44]}, "guest_off_its_site_Å": 0.31, "largest_move_of_a_host_atom_Å": 0.1, "the_cell's_moment_μB": 0, "highest_filled_orbital": {"eV": 0.25, "percent_on_the_guest": 16}, "lowest_empty_orbital": {"eV": 1.51, "percent_on_the_guest": 0}}}}, "DD-RSH-CAM": {"moments_and_shares": "Hirshfeld's and Voronoi's, in our DFT code", "nearest_atoms_of_the_replaced_atom_Å": {"Mo": [2.71, 2.71]}, "by_charge": {"0": {"no_atom_moved_in_this_functional": true, "nearest_atoms_Å": {"Mo": [2.38, 2.39, 2.39]}, "guest_off_its_site_Å": 0.37, "largest_move_of_a_host_atom_Å": 0.1, "the_cell's_moment_μB": 1, "moment_on_the_guest_μB": 0.23, "highest_filled_orbital": {"eV": 0.04, "percent_on_the_guest": 10}, "lowest_empty_orbital": {"eV": 0.63, "percent_on_the_guest": 20}}, "-1": {"no_atom_moved_in_this_functional": true, "nearest_atoms_Å": {"Mo": [2.43, 2.44, 2.44]}, "guest_off_its_site_Å": 0.31, "largest_move_of_a_host_atom_Å": 0.1, "the_cell's_moment_μB": 0, "highest_filled_orbital": {"eV": 0.25, "percent_on_the_guest": 16}, "lowest_empty_orbital": {"eV": 1.46, "percent_on_the_guest": 0}}}}}, "structure": {"host": {"relaxed_in": "r²SCAN+rVV10", "relaxed_by": "our DFT code", "cell": {"a": 3.542, "c": 14.181}, "sites": [["Mo", "2c", "1/3", "2/3", 0.25], ["Te", "4f", "1/3", "2/3", 0.6235]], "starting_structure": "a measured one from the Crystallography Open Database"}, "defect_in_r²SCAN+rVV10": {"supercell_vectors_Å": [[10.627, 0.0, 0.0], [5.313, 9.203, 0.0], [0.0, 0.0, 14.181]], "the_16_nearest_atoms_from_the_guest_by_charge_Å": {"0": [["Mo", -1.7, -0.98, 1.36], ["Mo", 1.72, -0.98, 1.36], ["Mo", 0.01, 1.98, 1.37], ["Te", 0.0, 0.0, 3.25], ["Te", -1.75, 3.04, -0.43], ["Te", 1.76, -3.03, -0.43], ["Te", -1.75, -3.04, -0.43], ["Te", 1.75, 3.04, -0.43], ["Te", -3.51, 0.0, -0.43], ["Te", 3.51, 0.0, -0.43], ["Mo", 0.01, -4.1, 1.34], ["Mo", -3.55, 2.06, 1.34], ["Mo", 3.57, 2.06, 1.34], ["Te", -1.75, -1.01, -3.87], ["Te", 0.01, 2.04, -3.87], ["Te", 1.77, -1.01, -3.87]], "-1": [["Mo", -1.68, -0.97, 1.48], ["Mo", 1.7, -0.96, 1.48], ["Mo", 0.01, 1.95, 1.48], ["Te", 0.0, 0.0, 3.37], ["Te", 1.75, -3.02, -0.31], ["Te", -1.74, 3.03, -0.31], ["Te", -1.75, -3.02, -0.32], ["Te", -3.5, 0.0, -0.32], ["Te", 1.75, 3.03, -0.31], ["Te", 3.5, 0.0, -0.32], ["Te", -1.75, -1.01, -3.8], ["Te", 0.01, 2.04, -3.8], ["Te", 1.77, -1.01, -3.8], ["Mo", 0.01, -4.1, 1.46], ["Mo", -3.54, 2.06, 1.46], ["Mo", 3.56, 2.06, 1.46]]}}}, "notes": {"on all the methods": ["Charges from +1 to −1 were calculated, in a supercell of 54 atoms whose images lie 10.6 Å apart. There, at one mean-value k-point, away from Γ, VASP relaxed 22 defect structures with PBEsol, and then, with r²SCAN+rVV10, the best at each charge that the defect held. A relaxation stops, often at its first step in the second functional, once it is predicted to gain under 4 meV more in the first or 8 meV in the second (16 after its first step), and that gain is counted. One that runs out of steps may have up to 50 meV left. The size correction (after Kumagai and Oba) uses a static permittivity of 9 to 20 by axis. That correction takes the crystal as uniform, and served for the search's comparisons of sites, structures and spins in PBEsol and r²SCAN+rVV10, and for relaxation energies. For the formation energies and levels it was then replaced, in each functional and supercell, by a like correction for a Gaussian charge in a stack of dielectric slabs, one for each layer, with 0.5 Å of vacuum between them and the same overall permittivities. That includes a dipole across the nearest gap between layers, whose size was matched to the far atoms' potentials. None of the tests against measurements used the slabs. Of the structures in PBEsol, 12 began from random distortions, at charges of +1, 0 and −1. Where PBEsol left other forms near the best there, the lowest few were relaxed in r²SCAN+rVV10 too. That stage found no clearly lower state that is counted.", "Each layer's mean position in its plane was held, since in a supercell one defect can make whole layers slide, as it couldn't in a large crystal.", "Only the nearest neighbours are listed, so longer bonds may be left out.", "Every value leaves out spin–orbit coupling, which in r²SCAN+rVV10 hardly changes the host's gap.", "The host was relaxed with its symmetry kept. On a coarser k-mesh that both codes took, VASP's gap with the supercell's PAW files differs from our DFT code's in HSE06 by −0.004 eV (−0.3%), and in DD-RSH-CAM by +0.008 eV (+0.7%).", "DD-RSH-CAM's share of exact exchange comes from the electronic permittivity in r²SCAN, and wasn't made self-consistent. Fitted to the screening in the random-phase approximation on r²SCAN's bands, its inverse range is 1.32 Å⁻¹.", "The search can still miss a lower structure. In 91 settled defects of a random sample, twelve further random starting structures at each charge that they held lowered the least energy at some Fermi level by over 0.1 eV in 11, in r²SCAN's first supercell. The median of those falls was 0.4 eV (17% of the gap), and the largest 1.9 eV. Counting unstable charges too, 27 of 424 states fell by over 0.1 eV. This record's values include no such further random structures.", "To scale any error here, 0.1 eV is 8.4% of this crystal's gap in HSE06. The tests and other runs of ours that the methods' notes cite mostly used earlier builds of the programs."], "on r²SCAN+rVV10": ["Aligned by the mean electrostatic potential, HSE06's valence-band top lies 0.25 eV below r²SCAN+rVV10's, and its conduction-band bottom 0.08 eV above r²SCAN+rVV10's, whose gap is 0.86 eV with the supercell's settings. Unless it is said below, a deep level stays put while those edges move, so its depth changes by that edge's shift.", "With r²SCAN+rVV10, VASP also relaxed the states that are stable or nearly so in a larger supercell, of 114 atoms whose images lie 15.4 Å apart, and corrected them likewise. That changed their energies by +0.02 eV at 0 and −0.02 eV at −1. In that cell they and the perfect crystal were last relaxed with four k-points in place of one, which by itself changed their energies by up to 0.01 eV, except that a state with a trapped or a widely spread carrier kept one, and takes that change from a state without it. The results include those changes, while the structures and the relaxation that follows a capture are the first cell's. Any other charge takes the change of the nearest one that was repeated. Counting from the valence-band top, the first cell alone gave (0/−1) at 0.29 eV.", "At a charge of 0 the hole has a wide orbital made of the band's own states, so that hole's energy is counted from the valence-band top, and moves with it from r²SCAN to HSE06.", "At a charge of −1, it has 3 Mo at 2.45 Å, where Te had 3 Mo at 2.72 Å, and lies 0.3 Å off the site. At a charge of 0, with one unpaired electron and 60% of the atoms' spin on four Mo and one P, it has 3 Mo at 2.40 Å, where Te had 3 Mo at 2.72 Å, and lies 0.4 Å off the site.", "The following capture's numbers are only for information, and aren't settled, since a carrier has a wide orbital, which so small a cell confines. At a charge of 0 the defect can capture an electron from the conduction-band bottom, which frees 0.94 eV. The atoms then move, by 2.2 amu^½ Å in mass-weighted distance, and give 0.09 eV to phonons, so the emission peaks at 0.85 eV. By the forces that set off that motion, the phonons' mean energy is 32 meV, and so the Huang–Rhys factor is 2.8. That makes the band 0.13 eV wide at half its height in the cold, and 0.17 eV at 300 K. The two states' parabolas cross 2.0 eV up, which is the classical barrier to capture without light. Any error in HSE06's gap passes into these energies.", "These further numbers aren't settled. A state at a charge of +1 isn't counted, since a carrier is too loosely held for this method to be trusted on its energy. If it is counted, then by r²SCAN+rVV10's own states, at +1, 0 and −1, (+1/0) lies 0.03 eV above the valence-band top. A carrier in a wide orbital is counted from its band edge there, and moves with it from r²SCAN to HSE06. The energy of a hole in a wide orbital depends on the cell. At its one k-point, the perfect crystal's highest filled level lies 0.13 eV below the valence-band top. At a charge of 0 the search for a trapped hole found one that is bound by 0.32 eV, but only 13% of it lies on its leading atom. The distortion that traps the hole costs 0.11 eV, so that its light would peak at 0.76 eV.", "The chemical potentials rest on energies at 0 K in r²SCAN+rVV10, by our DFT code, of the elements, the host and any competing phases, each relaxed within its symmetry and searched for lower magnetic states in small cells. Those phases were picked from lists of known and predicted crystals by earlier calculations and learned potentials' estimates, so one may have been missed. Unmeasured cells that seem to be only the host with a little of the guest weren't counted."], "on HSE06": ["Our DFT code then relaxed the perfect cell and three of the defect's structures in HSE06, on the same lattice but without dispersion forces. The perfect cell's atoms moved by up to 0.02 Å, which gained 0.13 eV, and the defect's structures were given the same moves beforehand. The valence-band top and the gap of 1.21 eV are HSE06's by our DFT code for the crystal's own cell, whose atoms were relaxed likewise, but on a k-mesh and with its symmetry kept. That widened the gap by 0.02 eV.", "A carrier is widely spread in the hybrid. In so small a cell such a hole's exchange with itself and the size correction tend to make its level too deep, and it may really be shallow.", "At each structure's end our DFT code searched for a lower electronic state, with the net spin free. The atoms were held in that search, so it can miss a state that is lower only once they have moved. For the states that count it found none more than 0.03 eV lower.", "With r²SCAN+rVV10, VASP also relaxed the states that are stable or nearly so in a larger supercell, of 114 atoms whose images lie 15.4 Å apart, and corrected them likewise. That changed their energies by +0.02 eV at 0 and −0.02 eV at −1. In that cell they and the perfect crystal were last relaxed with four k-points in place of one, which by itself changed their energies by up to 0.01 eV, except that a state with a trapped or a widely spread carrier kept one, and takes that change from a state without it. HSE06 wasn't run in that cell, and its energies at those charges are given the same changes. Any other charge takes the change of the nearest one that was repeated.", "As the Fermi level rises through the gap, the defect's charge goes from 0 to −1. (0/−1) lies 0.39 eV above the valence-band top and 0.81 eV below the conduction-band bottom. No positive state was found to be stable in the gap.", "Counting from the valence-band top, the study from r²SCAN+rVV10's energies, in HSE06's gap of 1.19 eV on r²SCAN's structure, has (0/−1) at 0.25 eV.", "At a charge of −1, it has 3 Mo at 2.43 Å, where Te had 3 Mo at 2.71 Å, and lies 0.3 Å off the site. At a charge of 0, with one unpaired electron and 52% of the atoms' spin on one P and two Mo, it has 3 Mo at 2.39 Å, where Te had 3 Mo at 2.71 Å, and lies 0.4 Å off the site.", "The defect's own relaxation in HSE06 gained 0.00 eV at 0 and 0.00 eV at −1. At a charge of 0 a carrier has a wide orbital, which in so small a cell gains up to 0.09 eV too much by exchange with itself, so it may be bound that much less.", "The following capture's numbers are only for information, and aren't settled, since a carrier has a wide orbital, which so small a cell confines. At a charge of 0 the defect can capture an electron from the conduction-band bottom, which frees 0.81 eV. The atoms then move, by 2.2 amu^½ Å in mass-weighted distance, and give 0.10 eV to phonons, so the emission peaks at 0.71 eV. By the forces that set off that motion, the phonons' mean energy is 36 meV, and so the Huang–Rhys factor is 2.8. That makes the band 0.14 eV wide at half its height in the cold, and 0.18 eV at 300 K. The two states' parabolas cross 1.3 eV up, which is the classical barrier to capture without light. Any error in HSE06's gap passes into these energies.", "These further numbers aren't settled. A state at a charge of +1 isn't counted, since a carrier is held only weakly or loosely, and a distortion that wasn't calculated might trap it. If it is counted, then by HSE06's own states, at +1, 0 and −1, (+1/0) lies 0.14 eV above the valence-band top. The energy of a hole in a wide orbital depends on the cell. At its one k-point, the perfect crystal's highest filled level lies 0.14 eV below the valence-band top, and the hole gains up to 0.09 eV by exchange with itself."], "on DD-RSH-CAM": ["Our DFT code then relaxed the perfect cell and three of the defect's structures in DD-RSH-CAM, on the same lattice but without dispersion forces. The perfect cell's atoms moved by up to 0.02 Å, which gained 0.09 eV, and the defect's structures were given the same moves beforehand. The valence-band top and the gap of 1.14 eV are DD-RSH-CAM's by our DFT code for the crystal's own cell, whose atoms were relaxed likewise, but on a k-mesh and with its symmetry kept. That widened the gap by 0.01 eV. DD-RSH-CAM's share of exact exchange falls from 100% at short range to 6% at long range, which is the inverse of the crystal's electronic permittivity, and is half way between at 0.4 Å. Where a band edge is made of d levels whose shell isn't full, DD-RSH-CAM's gap can be far too wide: by 1 to 3 eV in the monoxides from MnO to NiO (Liu et al., 2020, J. Phys.: Condens. Matter 32, 015502). In our tests it is 0.7 eV too wide in TiO₂, whose shell is empty, and in LiCoO₂, whose cobalt has no moment, it is 6.5 eV where HSE06 gives 4.2.", "A carrier is widely spread in the hybrid. In so small a cell such a hole's exchange with itself and the size correction tend to make its level too deep, and it may really be shallow.", "At each structure's end our DFT code searched for a lower electronic state, with the net spin free. The atoms were held in that search, so it can miss a state that is lower only once they have moved. For the states that count it found none more than 0.03 eV lower.", "With r²SCAN+rVV10, VASP also relaxed the states that are stable or nearly so in a larger supercell, of 114 atoms whose images lie 15.4 Å apart, and corrected them likewise. That changed their energies by +0.02 eV at 0 and −0.02 eV at −1. In that cell they and the perfect crystal were last relaxed with four k-points in place of one, which by itself changed their energies by up to 0.01 eV, except that a state with a trapped or a widely spread carrier kept one, and takes that change from a state without it. DD-RSH-CAM wasn't run in that cell, and its energies at those charges are given the same changes. Any other charge takes the change of the nearest one that was repeated.", "As the Fermi level rises through the gap, the defect's charge goes from 0 to −1. (0/−1) lies 0.40 eV above the valence-band top and 0.74 eV below the conduction-band bottom. No positive state was found to be stable in the gap.", "Counting from the valence-band top, the study from r²SCAN+rVV10's energies, in HSE06's gap of 1.2 eV, has (0/−1) at 0.25 eV. That puts (0/−1) 0.94 eV below HSE06's conduction-band bottom.", "At a charge of −1, it has 3 Mo at 2.44 Å, where Te had 3 Mo at 2.71 Å, and lies 0.3 Å off the site. At a charge of 0, with one unpaired electron and 57% of the atoms' spin on three Mo and one P, it has 3 Mo at 2.39 Å, where Te had 3 Mo at 2.71 Å, and lies 0.4 Å off the site.", "The defect's own relaxation in DD-RSH-CAM gained 0.00 eV at 0 and 0.00 eV at −1. At a charge of 0 a carrier has a wide orbital, which in so small a cell gains up to 0.11 eV too much by exchange with itself, so it may be bound that much less.", "The following capture's numbers are only for information, and aren't settled, since a carrier has a wide orbital, which so small a cell confines. At a charge of 0 the defect can capture an electron from the conduction-band bottom, which frees 0.74 eV. The atoms then move, by 2.2 amu^½ Å in mass-weighted distance, and give 0.09 eV to phonons, so the emission peaks at 0.65 eV. By the forces that set off that motion, the phonons' mean energy is 34 meV, and so the Huang–Rhys factor is 2.7. That makes the band 0.13 eV wide at half its height in the cold, and 0.17 eV at 300 K. The two states' parabolas cross 1.1 eV up, which is the classical barrier to capture without light. Any error in DD-RSH-CAM's gap passes into these energies.", "These further numbers aren't settled. A state at a charge of +1 isn't counted, since a carrier is held only weakly or loosely, and a distortion that wasn't calculated might trap it. If it is counted, then by DD-RSH-CAM's own states, at +1, 0 and −1, (+1/0) lies 0.18 eV above the valence-band top. The energy of a hole in a wide orbital depends on the cell. At its one k-point, the perfect crystal's highest filled level lies 0.13 eV below the valence-band top, and the hole gains up to 0.11 eV by exchange with itself."]}, "run_times": ["HSE06 single point, with a search for lower states, in our DFT code, 2 runs (54 atoms): 198 to 388 s each on 8 vCPUs (AMD EPYC).", "HSE06 relaxation, with a search for lower states, in our DFT code, 4 runs (54 atoms): 198 to 1,646 s each on 8 vCPUs (AMD EPYC, Intel Xeon).", "HSE06 band edges of the host in our DFT code (6 atoms): 5 s on 16 vCPUs (AMD EPYC).", "HSE06 relaxation of the host's own cell in our DFT code (6 atoms): 12 s on 8 vCPUs (AMD EPYC).", "HSE06 band edges of the host in our DFT code (6 atoms): 23 s on 8 vCPUs (Intel Xeon).", "DD-RSH-CAM single point, with a search for lower states, in our DFT code, 2 runs (54 atoms): 197 to 519 s each on 8 vCPUs (AMD EPYC).", "DD-RSH-CAM relaxation, with a search for lower states, in our DFT code, 4 runs (54 atoms): 305 to 3,085 s each on 8 vCPUs (AMD EPYC, Intel Xeon).", "DD-RSH-CAM band edges of the host in our DFT code (6 atoms): 8 s on 16 vCPUs (AMD EPYC).", "DD-RSH-CAM relaxation of the host's own cell in our DFT code (6 atoms): 12 s on 8 vCPUs (AMD EPYC).", "DD-RSH-CAM band edges of the host in our DFT code (6 atoms): 22 s on 8 vCPUs (Intel Xeon).", "HSE06 single point of a reference in our DFT code, 2 runs (3 to 4 atoms): 9 to 22 s each on 8 vCPUs (AMD EPYC).", "r²SCAN+rVV10 single point, with a search for lower states, in our DFT code, 3 runs (54 atoms): 200 to 604 s each on 8 vCPUs (AMD EPYC, Intel Xeon).", "r²SCAN+rVV10 single point of a reference in our DFT code, 2 runs (3 to 4 atoms): 10 to 18 s each on 8 vCPUs (Intel Xeon)."]}